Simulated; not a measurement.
{"formula": "SrGaWO5", "space_group": "C2/c", "property": "altermagnetism and spin splitting", "method": {"name": "r²SCAN+U (U = 3 eV on W)", "program": "dft", "known_error": "Its classing of a given order agreed with a second analysis for all 137 antiferromagnets in our tests, so it is as sure as the calculated order and structure."}, "notes": ["The values leave out spin–orbit coupling.", "The remaining notes are on the crystal's structure and ground state.", "The gap in r²SCAN+U may be too narrow, but a U on Mo or W can also open a gap in a crystal that is really a metal.", "The magnetic orders were compared without spin–orbit coupling, which is strong on W, and can change which is lowest.", "r²SCAN+U can choose the wrong magnetic order, or give one to a crystal that really has none.", "A U can give moments to a compound with one d electron that really has none, as it does the metal SrVO₃, and VO₂, whose ions really pair."], "caution": "The crystal's structure or ground state is in some doubt; see the notes after the results.", "structure": {"cell": {"a": 6.904, "b": 9.228, "c": 7.52, "beta": 114.71}, "sites": [["Sr", "4e", 0, 0.3258, 0.25], ["Ga", "4e", 0, 0.6898, 0.25], ["W", "4a", 0, 0, 0], ["O", "4e", 0, 0.0573, 0.25], ["O", "8f", 0.0937, 0.2046, 0.5949], ["O", "8f", 0.2046, 0.4408, 0.9053]], "relaxed_in": "r²SCAN+U (U = 3 eV on W)", "starting_structure": "a calculated one from the Alexandria database"}, "values": {"is_altermagnet": false, "largest_spin_moment_within_a_sphere_μB": 0.46, "best_other_order_less_best_altermagnet_meV_per_magnetic_atom": -20}, "ground_state": {"method": "r²SCAN+U", "program": "dft", "energy_above_hull_meV_per_atom": 64, "magnetic_order": "antiferromagnetic"}, "notes_on_the_results": {"notes": ["In the calculated order, spins are parallel out to 3.76 Å, and opposed in all of the W–W pairs at 5.76 Å and in all at 6.04 Å. The real crystal's pattern can be another.", "It isn't an altermagnet, since a translation takes one spin's atoms to the other's, which makes the two spins' bands the same at every k-point. Of the orders that were searched, the best altermagnet lies 20 meV per W higher. That compares the best order of each sort on the structure and k-points of the search's rougher runs, and so leaves out what each gains by relaxing.", "The remaining notes are on the crystal's structure and ground state.", "The lowest calculated mixture of competing phases rests on the fitted energy of W, with which that metal's compounds are usually off by 0.1 eV for each of its atoms, and seldom by over 0.3. Alloys and other metal-rich compounds of W are left out in r²SCAN+U, and one of them might lower the mixture."]}}